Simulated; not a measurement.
{"formula": "MnPt", "space_group": "P4/mmm", "property": "a calculation that gave no result", "of": {"calculation": "a random alloy's supercell", "settings": {"element": "Mn", "by": "Co", "share": 0.5}}, "method": {"name": "a random alloy's supercell, for the crystal as relaxed in r²SCAN", "program": "dft"}, "notes": ["The remaining notes are on the crystal's structure and ground state.", "r²SCAN can give a metal moments that are too large, or that the real one lacks, and can choose the wrong order.", "r²SCAN's large moments on Mn made several metals' volumes over 5% too large in our tests."], "structure": {"cell": {"a": 2.834, "c": 3.659}, "sites": [["Mn", "1a", 0, 0, 0], ["Pt", "1d", 0.5, 0.5, 0.5]], "relaxed_in": "r²SCAN", "starting_structure": "a measured one from the Crystallography Open Database"}, "ground_state": {"method": "r²SCAN", "program": "dft", "energy_above_hull_meV_per_atom": 0, "magnetic_order": "antiferromagnetic"}, "notes_on_the_results": {"notes": ["It was stopped before it finished."]}, "run_times": {"this_calculation": ["The learned potential PET-OMat, first guess at the structure, which DFT may not use (2 atoms): 10 s on 4 vCPUs (Intel Xeon).", "r²SCAN single point, 14 runs: from 2 s (2 atoms, 360 k-points, spin-polarised) to 18 s (4 atoms, 1,600 k-points, spin-polarised, light settings) on 4 vCPUs, summing to 2.4 min.", "r²SCAN single point, 2 runs (8 atoms, spin-polarised, light settings): 9 s (700 k-points) and 15 s (896 k-points) on 16 vCPUs (AMD EPYC).", "r²SCAN relaxation, 3 runs (spin-polarised): from 17 s (4 atoms, 726 k-points, 5 steps) to 38 s (2 atoms, 3,380 k-points, 4 steps) on 4 vCPUs, summing to 83 s.", "r²SCAN relaxation, 2 runs (spin-polarised): 26 s (2 atoms, 7,776 k-points, 4 steps) and 48 s (4 atoms, 3,888 k-points, 5 steps) on 16 vCPUs (AMD EPYC).", "r²SCAN single point with band energies (2 atoms, 7,776 k-points, bands at 643 k-points, spin-polarised): 24 s on 4 vCPUs (AMD EPYC).", "The learned potential PET-OMat, relaxations of the shaken end members, with the choice of their supercell, 2 runs (64 atoms): 17 to 18 s each on 4 vCPUs (Intel Xeon).", "icet and the learned potential PET-OMat, search for a special quasirandom structure, and its relaxation to start DFT from, 2 runs (64 atoms): 23 s each on 4 vCPUs (Intel Xeon).", "r²SCAN relaxation, with its SCF unconverged, 4 runs (64 atoms, 48 k-points, spin-polarised): 1.9 to 5.7 h each on 16 vCPUs (AMD EPYC), summing to 14 h.", "r²SCAN relaxation, out of memory, 2 runs (64 atoms, 48 k-points, spin-polarised): 9 to 11 s each on 32 vCPUs (AMD EPYC).", "Together these used 224 vCPU-hours."]}}